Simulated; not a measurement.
{"film": "amorphous In–Zn oxide (In:Zn = 5:1)", "defect": "an oxygen vacancy", "method": "Plane-wave PAW DFT in VASP 6.6.1, with the potentials In_d, Ga_d_GW, Zn, O and H, at 450 eV, in a periodic amorphous cell of about 72 metal atoms, made self-consistent at the one k-point (¼, ¼, ¼). Each run begins with a rough one in PBEsol, which in a charged cell gives a BRMIX warning, as it starts from neutral atoms. Every run is a single point at a structure that r²SCAN relaxed in our DFT code, in a cell that a learned potential had quenched. A defect's structure is a minimum from a search about one site. It needn't be the lowest there, nor its charge the stable one. The cell has one defect for about 100 O, and a uniform background cancels any charge. Its O are matched to the perfect film's by the least movement, which also names any vacant site, and a distance from the defect is from the nearest of that site and its H. r²SCAN and LAK are meta-GGAs, and HSE06 is a screened hybrid. A quadrupole coupling, as NMR sees it, is C_Q = eQV_zz/h, where V_zz is the largest principal value in size of the electric field gradient at the nucleus, with the atoms at rest and no spin. η is that tensor's asymmetry, from 0 to 1, and near 1 the sign of C_Q means little. Q is 2.85783 for ²H, −25.58 for ¹⁷O, 772 for ¹¹⁵In, 107 for ⁷¹Ga and 122 for ⁶⁷Zn, in mb (Pyykkö, Mol. Phys. 116, 1328, 2018), the last good to 8%. The cores are frozen, so their polarisation is left out. The atoms described are any H, any hydroxyl's O, the nearest metal to any H on metal and, where electrons are trapped, the nearby metal or pair of metals whose spheres gain most s electrons in r²SCAN. Beside an H, those must also match the metals that hold the electrons in our DFT code. If that leaves no O or no metal, the most changed one is added, which is that within 4 Å whose 1s level the defect moves most, up or down. In, Ga and Zn count as bonded to O within 2.65, 2.35 and 2.5 Å, and to H within 2.45, 2.2 and 2.25, and H to O within 1.3.", "film's_making": "The film is modelled by 7 cubic, periodic and stoichiometric cells of 174 atoms, with no surface and no hydrogen of their own. A learned potential cooled each from a melt, at 30 K/ps from 1,900 to 700 K, at no pressure. Most compositions were cooled more slowly, but those like this one then tend to crystallise. 1 more of this film's cells was dropped for beginning to crystallise. r²SCAN relaxed the cells to zero pressure, though a cube keeps a shear stress of about 1 GPa, and aged them: it put a vacancy (neutral, and +2) or a proton at each O, or a hydride beside each metal atom, relaxed, undid that and relaxed again, and kept any form that was over 0.04 eV lower with no O–O or metal–metal bond. A wider search can still find lower ones. A sputtered or ALD film isn't made so, and its structure may differ.", "known_errors": "Against PySCF's r²SCAN with all electrons in 11 small molecules, the gradients at In, Ga and Zn were on average 10 to 12% too small with the usual potentials, and 2 to 4% with semicore ones, which free the next s and p shells. With either they were about 4% too small at O, and 3% too large at H. In four cells of amorphous InGaZnO₄, semicore potentials raised In's by 10%, Ga's by 9% and Zn's by 4%. No value here is corrected for that. In five defects' cells with the usual potentials, a cutoff of 600 eV or four k-points moved an element's in r²SCAN by under 1% on average. No larger cell was tried, and no second code has repeated a film.", "lab_check": "Against seven measured couplings of Zn, Ga and O in crystalline oxides and hydroxides, r²SCAN's median miss was 20%, which misses our bar of 15%, LAK's 20% and HSE06's 18%. r²SCAN's were 20 to 26% too small at three Ga, 43% at the one Zn, and up to 17% too large at three O. With semicore potentials, which we tried afterwards, its median miss was 18%. We found none at In or H, or in a film.", "series": "Quadrupole couplings: oxygen vacancies in amorphous In–Zn oxide (In:Zn = 5:1)", "cell": {"name": "cell 3, site 108", "atoms_with_no_defect": "In60 Zn12 O102", "side_Å": 13.24, "film's_density_g/cm³": 6.63}, "charge": "+2", "metals_about_the_vacant_site_in_the_perfect_film": "In4", "atoms_within_4_Å_of_the_defect_or_described_below,_by_their_numbers_in_this_cell,_xyz_in_Å": "the vacant site: 0.00 0.00 0.00; In 25: 0.49 1.99 1.17; O 136: 1.63 0.35 1.69; In 15: -1.84 0.14 -1.57; In 10: -0.27 -2.46 0.49; In 54: 2.49 -0.06 -0.64; O 88: -1.22 -1.81 -1.52; O 103: 1.77 1.95 -0.58; O 171: 1.65 -2.17 -0.15; O 107: -1.62 -1.56 1.70; O 141: 1.59 -0.85 -2.39; O 143: -2.91 0.74 0.08; O 160: -0.59 1.37 -2.64; O 91: -0.92 3.20 0.06; O 164: 0.90 -2.51 2.54; Zn 62: 1.21 -0.64 3.43; In 30: 0.72 3.13 -1.97; O 133: -0.23 2.17 3.09; Zn 63: -2.68 2.55 0.88; O 156: 3.80 -0.85 0.83", "nuclei": [{"nucleus": "¹⁷O of atom 136", "is": "the most changed O within 4 Å", "neighbours_(and_how_many_O_each_metal_has)": "Zn at 2.04 Å (4 O), In at 2.07 Å (5 O), In at 2.16 Å (6 O), In at 2.52 Å (6 O)", "from_the_defect_Å": 2.38, "in_the_perfect_film": "Zn at 1.94 Å (4 O), In at 2.02 Å (6 O), In at 2.08 Å (6 O)", "moved_from_there_Å": 0.38, "in_the_perfect_film_in_r²SCAN": {"C_Q_MHz": 3.99, "η": 0.19}, "C_Q_MHz": {"r²SCAN": -2.85, "LAK": -2.77, "HSE06": -2.98}, "η": {"r²SCAN": 0.91, "LAK": 0.91, "HSE06": 0.87}}, {"nucleus": "¹¹⁵In of atom 15", "is": "the most changed metal within 4 Å", "neighbours": "O at 2.05, 2.05, 2.06 and 2.18 Å; nearest metal In at 3.16 Å", "from_the_defect_Å": 2.43, "in_the_perfect_film": "O at 2.08, 2.09, 2.09, 2.11 and 2.42 Å; nearest metal In at 3.23 Å", "moved_from_there_Å": 0.33, "in_the_perfect_film_in_r²SCAN": {"C_Q_MHz": -132, "η": 0.75}, "C_Q_MHz": {"r²SCAN": 303, "LAK": 298, "HSE06": 320}, "η": {"r²SCAN": 0.15, "LAK": 0.16, "HSE06": 0.17}}], "other_atoms_within_4_Å": {"columns": "the atom (and its neighbours), its distance from the defect in Å, C_Q in MHz in the perfect film in r²SCAN, the same here in r²SCAN, LAK and HSE06, and η here in r²SCAN", "rows": ["In 25 (5 O, was 6 O) 2.36 146 280 276 297 0.03", "In 10 (5 O, was 6 O) 2.52 295 296 295 311 0.87", "In 54 (6 O) 2.57 106 -158 -157 -166 0.85", "O 88 (In4) 2.66 -1.59 2.23 2.07 2.35 0.70", "O 103 (In4) 2.69 -2.79 -2.43 -2.28 -2.59 0.41", "O 171 (In4) 2.73 2.23 -2.32 -2.17 -2.46 0.83", "O 107 (In3) 2.82 5.42 4.26 3.86 4.57 0.73", "O 141 (In3) 3.00 5.23 5.19 4.81 5.51 0.40", "O 143 (In3Zn, was In2Zn) 3.00 2.77 -2.74 -2.58 2.90 0.99", "O 160 (In4) 3.03 2.30 3.24 3.03 3.43 0.68", "O 91 (In3Zn2) 3.33 2.05 2.70 2.50 2.86 0.66", "O 164 (In3Zn) 3.69 -3.08 3.27 3.03 3.50 0.68", "Zn 62 (4 O) 3.69 -14.0 15.4 15.7 15.8 0.90", "In 30 (6 O) 3.77 -255 223 220 234 0.98", "O 133 (In3) 3.78 5.07 4.53 4.14 4.82 0.44", "Zn 63 (4 O) 3.81 23.1 20.1 20.5 20.5 0.63", "O 156 (In4) 3.99 3.43 2.73 2.53 2.93 0.53"]}, "run_times": ["r²SCAN ground state, with core levels and field gradients, in VASP, 2 runs (173 to 174 atoms): 496 to 604 s each on 16 vCPUs (AMD EPYC).", "LAK ground state, with core levels and field gradients, in VASP (173 atoms): 599 s on 16 vCPUs (Intel Xeon).", "HSE06 ground state, with core levels and field gradients, in VASP (173 atoms): 3,694 s on 16 vCPUs (AMD EPYC)."]}